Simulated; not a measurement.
{"formula": "Mn5SnO12", "space_group": "C2/m", "property": "magnetic ground state among collinear orders", "method": {"name": "r²SCAN+U+rVV10 (U = 1.7 eV on Mn)", "program": "dft", "known_error": "On oxides and halides with a U in our tests, it told rightly whether a magnet has a net moment or is an antiferromagnet in 158 of 184, missed measured ordered moments by 0.3 μB on average, and gave an order to 10 of 11 that really have none. Its competing phases and elements may have used any of our builds. Put on one zero, their energies agreed within 0.13 meV per atom in nine of ten, but about one magnetic run in fifty ended in another state."}, "notes": ["The moments are spins alone, and a site's is that within a sphere whose radius is about 0.4 of its atom's shortest bond.", "A label such as Mn1 counts that element's sites, in the structure's order.", "The values with spin–orbit coupling rest on a further run, with no atom moved and the spins started along c. All the others leave it out.", "In our tests on oxides, the gap in r²SCAN with a U missed measured ones by 0.5 eV on average, and was about as often too wide as too narrow."], "caution": "Some of these results are doubtful; see the notes after them.", "values": {"magnetic_order": "ferromagnetic", "kind_of_order_is_decided_in_this_method": true, "net_moment_μB_per_formula_unit": 15.0, "magnetisation_T": 0.9, "site_moments_μB": {"Mn1": 2.77, "Mn2": 2.77, "Mn3": 2.69, "O1": -0.04, "O2": -0.08, "O3": -0.08, "O4": -0.04}, "with_spin_orbit": {"sizes_of_spin_moments_μB": {"Mn": 2.74}, "net_spin_moment_μB_per_formula_unit": 15.0}, "without_it_on_the_same_k_points": {"sizes_of_spin_moments_μB": {"Mn": 2.74}, "net_spin_moment_μB_per_formula_unit": 15.0}, "list_of_orders": [{"order": "parallel spins", "energy_meV_per_magnetic_atom": 0}, {"order": "spins opposed in none of the Mn1–Mn2 pairs at 2.93 Å, none of the Mn2–Mn2 pairs at 2.93 Å, none of the Mn3–Mn3 pairs at 2.93 Å and half of the Mn2–Mn3 pairs at 4.70 Å", "energy_meV_per_magnetic_atom": 0.8}, {"order": "spins opposed in none of the Mn1–Mn2 pairs at 2.93 Å, none of the Mn2–Mn2 pairs at 2.93 Å, none of the Mn3–Mn3 pairs at 2.93 Å and all of the Mn2–Mn3 pairs at 4.70 Å", "energy_meV_per_magnetic_atom": 1.6}, {"order": "spins opposed in all of the Mn1–Mn2 pairs at 2.93 Å, none of the Mn2–Mn2 pairs at 2.93 Å, none of the Mn3–Mn3 pairs at 2.93 Å and none of the Mn2–Mn3 pairs at 4.70 Å", "energy_meV_per_magnetic_atom": 19.0}]}, "structure": {"cell": {"a": 5.066, "b": 8.775, "c": 8.939, "beta": 100.89}, "sites": [["Mn", "2a", 0, 0, 0], ["Mn", "4g", 0, 0.3331, 0], ["Mn", "4h", 0, 0.1667, 0.5], ["Sn", "2d", 0, 0.5, 0.5], ["O", "4i", 0.1824, 0, 0.6121], ["O", "4i", 0.3687, 0, 0.1058], ["O", "8j", 0.1319, 0.1666, 0.8955], ["O", "8j", 0.2149, 0.3225, 0.6121]], "relaxed_in": "r²SCAN+U+rVV10 (U = 1.7 eV on Mn)", "starting_structure": "a calculated one from the Alexandria database"}, "ground_state": {"method": "r²SCAN+U+rVV10", "program": "dft", "energy_above_hull_meV_per_atom": 140}, "notes_on_the_results": {"notes": ["By their coarse meshes of k-points, the list's energies can be several meV off.", "This is the lowest state found from 38 collinear starts. The list's distances and energies, per Mn, are from rougher runs with fewer k-points, on the structure relaxed from parallel spins. With the full k-points, and relaxed only where that promised a gain, the best other state lies 0.8 meV per Mn higher. The list leaves out further states, from +12.2 up."]}}